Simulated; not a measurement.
{"material": "I4/m Ti₅Se₄(110) on I-43d Y₂C₃(110)", "family": "joints between two conductors", "design": {"substrate": "Y2C3", "film": "Ti5Se4", "fit": 1}, "method": "One abrupt interface between two stoichiometric slabs in vacuum, at 0 K, with the film strained to the substrate. Indices are on the axes of each space group's standard setting. Each crystal was relaxed beforehand in r²SCAN+rVV10 in VASP. The learned potential PET-MAD ranked its faces and endings, and with D3 chose the arrangement, and but for magnetic metals and some other magnets set the film's thinning and inner displacements and each slab's far face, which DFT holds as they are. r²SCAN+rVV10 in our DFT code (PAW, 480 eV, dipole correction) relaxed up to 6 Å on each side of the interface, and the same atoms of each slab alone, for up to three pairs of endings. The values are those of the pair with the highest work of separation less the cost of its two cuts, which is the potential's less what the bare slabs gain in DFT.", "check_against_measurements": {"summary": "The works were compared with published values for 30 pairs. The 6 pairs of solid elements, whose values rest on estimated surface energies, were 0.27 J/m² off (root mean square), but the 24 of a metal on a carbide, nitride or boride, mostly measured as liquid drops and then raised by 28% (the median by which the solid metals' calculated surface energies exceed their liquids' measured surface tensions), were 1.3 J/m² too high on average, and their differences hardly beat predicting none (1.15 against 1.26 J/m²). The work functions of 41 faces, nearly all of elements, were 0.31 eV off, and 0.11 eV too low on average. Works between other compounds, and the distance, are unchecked. About a fifth of the library was added after this comparison: most of its magnets, ordered alloys and semimetals, every crystal of over 24 atoms, and those with Pr, Nd or a noble gas.", "properties": {"work of separation": {"bar": "missed, with an error in a change of 1.18 J/m², against a bar of 0.45 and 1.44 for predicting no change", "least_change_taken_as_resolved": "1.45 J/m²"}, "contact potential": {"bar": "missed, with an error in a change of 0.41 eV, against a bar of 0.30 and 0.82 for predicting no change", "least_change_taken_as_resolved": "0.45 eV"}}}, "warnings": ["Nothing tests how far the two crystals would react in time, or whether this interface could be grown. Other faces, endings or oxygen contents can give very different values."], "substrate": {"formula": "Y2C3", "space_group": "I-43d", "lattice_lengths_A": [8.221, 8.221, 8.221], "face": "(110)", "cells_in_the_ending": 1, "outer_planes_before_relaxing": "Y₂C, Y at 0.6 Å, C₃ at 1.4 Å, C at 1.7 Å", "on_the_relaxed_bare_face": "each element's outermost atom lies at a depth of 0.0 Å for Y and 0.3 Å for C", "bare_work_function_eV": 3.03}, "film": {"formula": "Ti5Se4", "space_group": "I4/m", "lattice_lengths_A": [9.658, 9.658, 3.485], "face": "(110)", "cells_in_the_ending": 1, "outer_planes_before_relaxing": "TiSe, Se at 0.8 Å, Ti at 1.8 Å, Ti at 2.3 Å", "on_the_relaxed_bare_face": "each element's outermost atom lies at a depth of 0.0 Å for Se and 0.3 Å for Ti", "note": "The lattice lengths are the unstrained crystal's, and the bare levels the strained film's.", "bare_work_function_eV": 3.62}, "fit": "4 cells of Ti₅Se₄(110) on 2 of Y₂C₃(110), with [1-11] along [1-1-1], in 95.6 Å² and 152 atoms; the film is strained by +4.5% and −3.9% in the plane and +0.0% along its normal", "values": {"work_of_separation_J_per_m2": 1.37, "shortest_distance_across_A": 1.97, "contact_potential_eV": 0.59}, "standard_errors": {}, "definitions": {"work_of_separation_J_per_m2": "The energy to part the interface into two relaxed slabs, with the film still strained.", "shortest_distance_across_A": "The shortest distance between an atom of the substrate and one of the film.", "contact_potential_eV": "The film's work function less the substrate's, on the bare faces that join."}, "search": ["the learned potential PET-MAD, with D3's dispersion, relaxed 48 placings of 3 pairs of endings, and has a work of separation of 1.52 J/m² for this one", "Y₂C₃ ends, before relaxing and in one cell of its face, in Y₂C, Y at 0.6 Å, C₃ at 1.4 Å, C at 1.7 Å", "Ti₅Se₄ ends, before relaxing and in one cell of its face, in TiSe, Se at 0.8 Å, Ti at 1.8 Å, Ti at 2.3 Å"], "other_endings": ["in the same DFT with Y₂C₃ ending in C, Y at 0.3 Å, C₃ at 1.1 Å, C at 1.5 Å, which ranks 0.24 J/m² behind: contact potential +0.84 eV and work of separation 1.16 J/m², with a bare work function of 2.78 eV for Y₂C₃ and Ti–C nearest across (its joined cell's furthest atom, of C, moved 1.41 Å; less sure, for a rearranged joined cell)", "in the same DFT with Y₂C₃ ending in YC, Y at 0.6 Å, C₃ at 1.4 Å, C at 1.7 Å (the cut goes through a plane of Y₂C₂, and leaves it partly filled, with YC), which ranks 0.33 J/m² behind: contact potential +1.41 eV and work of separation 1.21 J/m², with a bare work function of 2.21 eV for Y₂C₃ and Ti–C nearest across (its joined cell's furthest atom, of C, moved 0.99 Å)"], "bonding": "shortest distance across 1.97 Å (Ti–C, the film's atom first); contacts within 1.17 times their covalent radii and 0.7 Å of both atoms' shortest: Ti–C 3.1 per nm² at 1.97–2.29 Å, Se–Y 6.3 per nm² at 2.69–3.33 Å, Ti–Y 3.1 per nm² at 3.39–3.50 Å", "structure": {"cell_A": [[7.119, 0.0, 0.0], [2.373, 13.424, 0.0], [0.0, 0.0, 38.4]], "symbols": "C Y C C C C Y C Y Y C Y C C C C Y C Y Y C Y C C C C Y C Y Y C Y C C C C Y C Y Y C Y C C C C Y C Y Y C Y C C C C Y C Y Y C Y C C C C Y C Y Y C Y C C C C Y C Y Y Se Ti Se Ti Ti Ti Se Ti Se Se Ti Se Ti Ti Ti Se Ti Se Se Ti Se Ti Ti Ti Se Ti Se Se Ti Se Ti Ti Ti Se Ti Se Se Ti Se Ti Ti Ti Se Ti Se Se Ti Se Ti Ti Ti Se Ti Se Se Ti Se Ti Ti Ti Se Ti Se Se Ti Se Ti Ti Ti Se Ti Se", "substrate_atoms": 80, "positions_from_the_learned_potential_A": [[6.92, 6.05, 7.0], [4.04, 0.78, 7.13], [5.89, 5.48, 7.45], [6.33, 0.91, 7.98], [6.56, 2.15, 8.11], [3.09, 2.62, 8.19], [3.84, 5.23, 8.73], [2.65, 3.11, 9.31], [7.33, 4.31, 9.22], [1.41, 0.93, 9.26], [1.63, 6.52, 9.26], [4.95, 2.07, 10.06], [2.09, 6.02, 10.42], [5.67, 5.67, 10.57], [5.08, 4.46, 10.7], [7.42, 2.46, 11.0], [2.58, 3.73, 11.64], [0.96, 1.82, 11.95], [2.84, 0.0, 12.22], [6.4, 0.0, 12.22], [4.54, 1.83, 12.48], [6.25, 3.67, 12.8], [3.65, 2.15, 13.46], [1.33, 4.54, 13.53], [2.13, 5.63, 13.7], [5.72, 6.03, 13.87], [1.4, 1.96, 14.52], [4.99, 6.54, 14.91], [4.99, 0.97, 15.17], [3.83, 4.4, 14.87], [6.18, 3.07, 15.34], [7.39, 5.3, 15.54], [7.09, 2.88, 16.39], [3.54, 1.65, 17.35], [2.44, 0.9, 17.46], [3.07, 5.09, 16.95], [0.2, 0.18, 17.53], [3.35, 5.09, 18.27], [5.08, 3.38, 17.62], [1.65, 3.32, 17.96], [4.54, 12.76, 7.0], [1.67, 7.49, 7.13], [3.52, 12.19, 7.45], [3.96, 7.62, 7.98], [4.19, 8.87, 8.11], [7.83, 9.33, 8.19], [8.59, 11.94, 8.73], [7.4, 9.82, 9.31], [4.95, 11.02, 9.22], [6.15, 7.64, 9.26], [6.38, 13.24, 9.26], [2.58, 8.78, 10.06], [6.83, 12.73, 10.42], [3.3, 12.39, 10.57], [2.7, 11.17, 10.7], [5.05, 9.17, 11.0], [7.32, 10.45, 11.64], [5.7, 8.53, 11.95], [7.59, 6.71, 12.22], [4.03, 6.71, 12.22], [2.16, 8.54, 12.48], [3.87, 10.42, 12.79], [8.44, 9.02, 13.42], [6.01, 11.34, 13.54], [6.95, 12.28, 13.71], [3.3, 12.81, 13.99], [6.17, 8.63, 14.47], [2.75, 13.23, 15.16], [2.61, 7.69, 15.0], [8.76, 11.08, 14.98], [3.75, 9.87, 15.42], [5.04, 12.02, 15.75], [4.75, 9.53, 16.29], [8.51, 8.31, 17.09], [7.53, 7.67, 16.52], [7.33, 12.03, 16.85], [4.83, 6.86, 17.3], [8.35, 11.46, 17.41], [2.97, 9.91, 17.96], [6.59, 9.76, 17.71], [3.51, 8.36, 31.4], [5.66, 9.65, 31.09], [7.79, 10.94, 30.65], [2.97, 10.24, 29.64], [4.94, 8.06, 29.12], [7.49, 9.25, 28.7], [2.69, 8.54, 27.7], [4.81, 9.82, 26.96], [7.01, 11.11, 26.92], [3.8, 10.05, 24.64], [6.01, 11.33, 24.58], [7.54, 9.24, 23.87], [2.75, 8.55, 22.87], [5.26, 9.78, 22.44], [7.84, 10.97, 21.98], [3.0, 10.23, 20.93], [4.56, 8.18, 20.37], [6.77, 9.4, 20.36], [2.91, 5.0, 31.4], [5.07, 6.29, 31.09], [7.2, 7.58, 30.65], [2.37, 6.88, 29.64], [4.35, 4.7, 29.12], [6.89, 5.89, 28.7], [2.09, 5.19, 27.7], [4.21, 6.47, 26.96], [6.42, 7.75, 26.92], [3.22, 6.66, 24.61], [5.42, 7.97, 24.57], [6.95, 5.85, 23.87], [2.15, 5.15, 22.82], [4.72, 6.39, 22.4], [7.24, 7.5, 21.98], [2.43, 6.88, 20.94], [3.88, 4.87, 20.15], [6.14, 6.09, 20.05], [2.32, 1.64, 31.4], [4.47, 2.93, 31.09], [6.6, 4.23, 30.65], [1.78, 3.52, 29.64], [3.75, 1.35, 29.12], [6.3, 2.54, 28.7], [1.5, 1.83, 27.7], [3.62, 3.11, 26.96], [5.82, 4.4, 26.92], [2.62, 3.31, 24.6], [4.83, 4.59, 24.55], [6.34, 2.52, 23.81], [1.56, 1.81, 22.8], [4.07, 2.96, 22.37], [6.64, 4.21, 21.91], [1.86, 3.44, 20.87], [3.33, 1.32, 19.77], [5.52, 2.67, 20.19], [4.1, 11.71, 31.4], [6.25, 13.0, 31.09], [6.01, 0.87, 30.65], [1.19, 0.17, 29.64], [5.53, 11.42, 29.12], [8.08, 12.6, 28.7], [3.28, 11.9, 27.7], [5.4, 13.18, 26.96], [5.23, 1.04, 26.92], [4.42, 13.39, 24.6], [4.23, 1.26, 24.54], [8.12, 12.62, 23.88], [3.34, 11.95, 22.81], [5.86, 13.09, 22.34], [6.04, 0.8, 21.91], [1.25, 0.16, 20.8], [5.1, 11.51, 20.24], [7.3, 12.76, 20.11]], "relaxed_positions_A": [[6.92, 6.05, 7.0], [4.04, 0.78, 7.13], [5.89, 5.48, 7.45], [6.33, 0.91, 7.98], [6.56, 2.15, 8.11], [3.09, 2.62, 8.19], [3.84, 5.23, 8.73], [2.65, 3.11, 9.31], [7.33, 4.31, 9.22], [1.41, 0.93, 9.26], [1.63, 6.52, 9.26], [4.95, 2.07, 10.06], [2.09, 6.02, 10.42], [5.67, 5.67, 10.57], [5.08, 4.46, 10.7], [7.42, 2.46, 11.0], [2.58, 3.73, 11.64], [0.96, 1.82, 11.95], [2.84, 0.0, 12.22], [6.4, 0.0, 12.22], [4.54, 1.83, 12.48], [6.24, 3.67, 12.78], [3.68, 2.18, 13.47], [1.29, 4.6, 13.49], [2.17, 5.6, 13.69], [5.74, 6.06, 13.87], [1.42, 1.94, 14.6], [4.99, 6.56, 14.9], [5.01, 1.04, 15.21], [3.89, 4.42, 14.88], [6.16, 3.15, 15.34], [7.4, 5.29, 15.56], [7.07, 2.88, 16.39], [3.55, 1.61, 17.34], [2.41, 0.88, 17.43], [3.08, 5.07, 16.98], [0.18, 0.19, 17.63], [3.31, 5.07, 18.31], [5.06, 3.35, 17.64], [1.62, 3.34, 18.0], [4.54, 12.76, 7.0], [1.67, 7.49, 7.13], [3.52, 12.19, 7.45], [3.96, 7.62, 7.98], [4.19, 8.87, 8.11], [7.83, 9.33, 8.19], [8.59, 11.94, 8.73], [7.4, 9.82, 9.31], [4.95, 11.02, 9.22], [6.15, 7.64, 9.26], [6.38, 13.24, 9.26], [2.58, 8.78, 10.06], [6.83, 12.73, 10.42], [3.3, 12.39, 10.57], [2.7, 11.17, 10.7], [5.05, 9.17, 11.0], [7.32, 10.45, 11.64], [5.7, 8.53, 11.95], [7.59, 6.71, 12.22], [4.03, 6.71, 12.22], [2.16, 8.54, 12.48], [3.84, 10.41, 12.79], [8.46, 9.02, 13.44], [6.03, 11.33, 13.55], [7.0, 12.25, 13.65], [3.37, 12.85, 14.0], [6.17, 8.63, 14.51], [2.65, 13.27, 15.07], [2.63, 7.75, 15.06], [8.72, 11.12, 15.0], [3.75, 9.9, 15.43], [5.06, 12.05, 15.76], [4.75, 9.58, 16.31], [8.46, 8.36, 17.08], [7.48, 7.69, 16.51], [7.3, 12.01, 16.84], [4.87, 6.78, 17.39], [8.34, 11.48, 17.46], [2.96, 9.91, 17.96], [6.58, 9.8, 17.75], [3.41, 8.32, 31.48], [5.56, 9.61, 31.17], [7.69, 10.91, 30.73], [2.87, 10.2, 29.71], [4.84, 8.02, 29.2], [7.39, 9.21, 28.78], [2.59, 8.51, 27.78], [4.71, 9.79, 27.04], [6.91, 11.07, 27.0], [3.7, 10.03, 24.68], [5.92, 11.27, 24.6], [7.44, 9.22, 23.92], [2.62, 8.51, 22.94], [5.17, 9.72, 22.48], [7.77, 10.96, 22.04], [2.9, 10.19, 21.0], [4.48, 8.18, 20.45], [6.73, 9.34, 20.42], [2.82, 4.97, 31.48], [4.97, 6.26, 31.17], [7.1, 7.55, 30.73], [2.28, 6.84, 29.71], [4.25, 4.67, 29.2], [6.8, 5.86, 28.78], [2.0, 5.15, 27.78], [4.12, 6.43, 27.04], [6.32, 7.72, 27.0], [3.13, 6.62, 24.67], [5.33, 7.95, 24.6], [6.85, 5.81, 23.91], [2.06, 5.13, 22.86], [4.63, 6.35, 22.45], [7.19, 7.46, 22.04], [2.36, 6.85, 21.0], [3.82, 4.84, 20.2], [6.07, 6.07, 20.11], [2.22, 1.61, 31.48], [4.38, 2.9, 31.17], [6.51, 4.19, 30.73], [1.69, 3.49, 29.71], [3.66, 1.31, 29.2], [6.2, 2.5, 28.78], [1.4, 1.8, 27.78], [3.52, 3.07, 27.04], [5.73, 4.36, 27.0], [2.53, 3.27, 24.64], [4.74, 4.56, 24.58], [6.25, 2.5, 23.82], [1.48, 1.75, 22.82], [3.98, 2.9, 22.38], [6.57, 4.17, 21.92], [1.8, 3.38, 20.9], [3.19, 1.22, 19.56], [5.43, 2.62, 20.2], [4.0, 11.68, 31.48], [6.16, 12.97, 31.17], [5.91, 0.84, 30.73], [1.09, 0.13, 29.71], [5.44, 11.38, 29.2], [7.98, 12.57, 28.78], [3.18, 11.86, 27.78], [5.3, 13.14, 27.04], [5.13, 1.01, 27.0], [4.33, 13.36, 24.66], [4.15, 1.22, 24.56], [8.02, 12.61, 23.94], [3.21, 11.95, 22.86], [5.77, 13.08, 22.37], [5.98, 0.75, 21.95], [1.17, 0.1, 20.81], [5.03, 11.41, 20.35], [7.19, 12.72, 20.15]], "largest_force_eV_per_A": 0.067}, "run_times": ["structure search with the learned potential PET-MAD and D3 (152 atoms): 353 s on 16 vCPUs (Intel Xeon).", "r²SCAN+rVV10 relaxation of a slab in our DFT code, 5 runs (72 to 152 atoms): 110 to 1,220 s each on 16 vCPUs (AMD EPYC, Intel Xeon).", "r²SCAN+rVV10 single point of a slab in our DFT code, 3 runs (152 atoms): 257 to 407 s each on 60 vCPUs (AMD EPYC, Intel Xeon).", "r²SCAN+rVV10 relaxation of a slab in our DFT code, 3 runs (80 atoms): 641 to 1,122 s each on 16 vCPUs (AMD EPYC, Intel Xeon).", "r²SCAN+rVV10 single point of a slab in our DFT code, 3 runs (80 atoms): 420 to 452 s each on 16 vCPUs (AMD EPYC, Intel Xeon).", "r²SCAN+rVV10 single point of a slab in our DFT code (72 atoms): 177 s on 16 vCPUs (Intel Xeon)."]}